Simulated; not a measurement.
{"formula": "Y3CuAu2Cd2In", "space_group": "Amm2", "property": "Bader charges", "method": {"name": "r²SCAN, with Bader's analysis of the density", "program": "our DFT code", "known_error": "In our tests on over 100 crystals, our DFT code's and VASP's mean charges of an element differed by 0.01 e in the median, and by about 0.3 e at most, in perchlorates, where our DFT code's match a calculation with all the electrons."}, "notes": ["A Bader charge is not an oxidation state: in a salt it's usually smaller, and in an alloy it also counts how the atoms share the space.", "Our own script averages the atoms' charges, and gives any maximum of the density on a bond between two like atoms of a non-metal or metalloid to those atoms.", "Electrons between the atoms, as in an electride, count as an atom's unless the density has a maximum there.", "The values leave out spin–orbit coupling."], "structure": {"cell": {"a": 3.858, "b": 13.318, "c": 7.683}, "sites": [["Y", "2a", 0, 0, 0], ["Y", "4d", 0, 0.206, 0.3909], ["Cu", "2a", 0, 0, 0.5934], ["Au", "4e", 0.5, 0.1662, 0.0951], ["Cd", "4e", 0.5, 0.1228, 0.7174], ["In", "2b", 0.5, 0, 0.351]], "relaxed_in": "r²SCAN", "starting_structure": "a calculated one from the Open Quantum Materials Database"}, "values": {"mean_charges_e": {"Y": 1.73, "Cu": -0.66, "Au": -1.74, "Cd": -0.36, "In": -0.31}, "mean_basin_volumes_Å3": {"Y": 16.0, "Cu": 18.0, "Au": 29.8, "Cd": 23.5, "In": 24.8}}, "ground_state": {"method": "r²SCAN", "program": "our DFT code", "energy_above_hull_meV_per_atom": 0, "magnetic_order": "none"}, "run_times": {"this_property": ["Our DFT code, r²SCAN single point with Bader charges (9 atoms, 480 k-points): 41 s on 16 vCPUs (Intel Xeon)."]}}